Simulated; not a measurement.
{"formula": "TaIr", "space_group": "P2_1/m", "property": "optical response and colour of a metal", "method": {"name": "r²SCAN", "program": "dft", "known_error": "In our tests on 21 metals, its reflectance near 633 nm missed the measured one by 4 percentage points in the median, but by 19 to 28 in copper, TiN and AuAl₂, and in an earlier test by 38 in VN."}, "notes": ["The spectrum is that of independent particles, without local fields or spin–orbit coupling. The free electrons' damping isn't calculated, but taken as 0.1 eV. The transitions between bands are smeared by 0.1 eV, and their lifetimes, which would smooth peaks and dips, are left out.", "A reflectance is a flat surface's at normal incidence, and the colour is that of its mirror reflection in daylight. They and ε are means over polarisations. The film is free-standing and has that mean ε, and the sunlight is AM1.5G. The sphere is far smaller than the wavelength, and a value for a range is a mean over photon energy.", "The lowest plasmon is taken as the first energy at which ε₁ rises through zero with an ε₂ under 2, or under 5 if that zero is sharp. The strongest peak of energy loss can lie far higher. Over 8 eV ε₁ often grazes zero, so the plasmon can be many eV wide, and another zero could have counted. Its energy hasn't been tested against measurement."], "structure": {"cell": {"a": 2.847, "b": 4.61, "c": 4.93, "beta": 96.67}, "sites": [["Ta", "2e", 0.0881, 0.25, 0.3098], ["Ir", "2e", 0.4697, 0.25, 0.8183]], "relaxed_in": "r²SCAN", "starting_structure": "a calculated one from the Alexandria database"}, "values": {"unscreened_plasma_energy_of_free_electrons_eV": 5.38, "least_unscreened_plasma_energy_over_polarisations_eV": 4.05, "polarisation_of_plasmon_and_onset": "in the direction in which the crystal conducts best", "lowest_plasmon_eV": 15.37, "interband_onset_eV": null, "reflectance_percent": {"450 nm": 50, "550 nm": 51, "633 nm": 52, "650 nm": 53}, "permittivity_at_633_nm": {"ε1": 7.4, "ε2": 23}, "interband_ε2": {"0.5 eV": 27, "0.75 eV": 26, "1 eV": 23, "1.25 eV": 22, "1.5 eV": 24, "2 eV": 22, "3 eV": 21, "5 eV": 17}, "colour_CIELAB": {"L*": 77, "a*": 0, "b*": 0, "C*": 1}, "sunlight_absorbed_by_an_opaque_piece_percent": 44, "daylight_through_a_10_nm_film_percent": 20, "width_of_hyperbolic_range_eV": 0.0, "absorption_of_a_small_sphere_in_water_um2_per_um3": {"400 to 700 nm": 9.4, "700 to 1350 nm": 4.9}, "mean_interband_ε2_from_800_to_2500_nm": 24}, "ground_state": {"method": "r²SCAN", "program": "dft", "energy_above_hull_meV_per_atom": 1, "magnetic_order": "none"}, "notes_on_the_results": {"notes": ["The free electrons' plasma energy is 5.38 eV (6.5 perpendicular to the bc plane, 5.3 along c and 4.1 along b). The plasmon is given for light polarised in the direction in which the crystal conducts best. That polarisation's ε₁ first rises through zero at 1.46 eV, but with an ε₂ of 19 that is too damped to count as a plasmon. The lowest zero that is sharp, or has little loss, is the plasmon at 15.37 eV.", "For light polarised in the direction in which the crystal conducts best, the ε₂ of the transitions between bands is already over 1 at 0.3 eV, the lowest energy that is looked at, so no onset is given. A clear window, in which it stays under 1 just above the plasmon, is looked for only where the plasmon lies under 5 eV.", "At 633 nm, depending on the polarisation, the reflectance runs from 50 to 54%, a contrast of 3 points by the unrounded values.", "The absorption of a small sphere of it in water has no strong, clear peak between 0.5 and 5 eV, but rises to 31 μm² per μm³ by 5 eV. The sphere's plasmon needs ε₁ near −3.5 and a small ε₂.", "From 3.95 eV to 4.95 eV, ε₁ is negative for one polarisation and positive for another, and that is the widest of several such stretches. But to count as hyperbolic it has to be larger in size than ε₂ in both, and no such range is 0.05 eV wide. Within that stretch it comes nearest at 4.60 eV, where ε is −3.7 + 21i at 24° from c and 2.8 + 16i at 17° from a."]}, "run_times": {"this_property": ["r²SCAN single point with independent-particle optics (4 atoms, 900 k-points, 450-point k-mesh for the optics, 72 bands, k·p interpolation between the k-points): 1.8 min on 4 vCPUs (Intel Xeon)."]}}